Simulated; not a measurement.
{"formula": "C9H9BrN2O4", "space_group": "P-1", "property": "band gap under pressure", "method": {"name": "r²SCAN+rVV10, from cells of slightly less and more volume with the shape and atoms relaxed, at 0 K", "program": "dft", "known_error": "In our tests of r²SCAN on nine mostly stiff crystals without moments, the gap's dE/d ln V was on average 1.0 eV from the measured one and its dE/dP 7 meV per GPa, though a soft crystal's error per GPa can be many times that."}, "notes": ["The remaining notes are on the crystal's structure and ground state.", "In a crystal of molecules, the gap in r²SCAN+rVV10 was typically 35 to 45% narrower than by G₀W₀ in our tests."], "caution": "Some of these results are doubtful; see the notes after them.", "structure": {"cell": {"a": 5.613, "b": 9.448, "c": 10.088, "alpha": 82.72, "beta": 75.85, "gamma": 86.72}, "sites": [["C", "2i", 0.0614, 0.0823, 0.1224], ["C", "2i", 0.0897, 0.4072, 0.2924], ["C", "2i", 0.1165, 0.293, 0.5341], ["C", "2i", 0.1421, 0.716, 0.3852], ["C", "2i", 0.1654, 0.2798, 0.9443], ["C", "2i", 0.1792, 0.8603, 0.8424], ["C", "2i", 0.212, 0.3431, 0.4023], ["C", "2i", 0.2315, 0.1519, 0.0173], ["C", "2i", 0.2411, 0.7358, 0.9127], ["H", "2i", 0.1095, 0.9827, 0.1773], ["H", "2i", 0.1243, 0.579, 0.075], ["H", "2i", 0.2449, 0.2541, 0.5959], ["H", "2i", 0.2512, 0.6276, 0.5461], ["H", "2i", 0.267, 0.4382, 0.7847], ["H", "2i", 0.4107, 0.3405, 0.3675], ["H", "2i", 0.4186, 0.1114, 0.9864], ["H", "2i", 0.4211, 0.6831, 0.8903], ["H", "2i", 0.4948, 0.3082, 0.8082], ["O", "2i", 0.1442, 0.5773, 0.6807], ["O", "2i", 0.1847, 0.7652, 0.2628], ["O", "2i", 0.2274, 0.4457, 0.1772], ["O", "2i", 0.3219, 0.67, 0.4423], ["N", "2i", 0.0696, 0.6696, 0.0168], ["N", "2i", 0.323, 0.3513, 0.8421], ["Br", "2i", 0.414, 0.9577, 0.6978]], "relaxed_in": "r²SCAN+rVV10", "starting_structure": "a measured one from the Crystallography Open Database"}, "values": {"gap_slope_with_pressure_meV_per_GPa": null, "gap_slope_with_log_volume_eV": null, "least_direct_gap_slope_with_log_volume_eV": null, "hydrostatic_bulk_modulus_GPa": null}, "ground_state": {"method": "r²SCAN+rVV10", "program": "dft", "energy_above_hull_meV_per_atom": 242, "band_gap_eV": 2.52, "magnetic_order": "none"}, "notes_on_the_results": {"notes": ["Under pressure the structure rearranges, with atoms moving by up to 0.14 Å, so the numbers that follow may be far off, and don't count as results. With 2% less and more volume (steps of 0.02 in ln V), and the shape and atoms relaxed, the pressure changes by +0.16 and −0.24 GPa, which is a bulk modulus of 9.9 GPa. Each 1% of volume changes a by 0.60%, b by −0.07% and c by 0.91%, and the angles too. The r²SCAN+rVV10 gap changes by +34 meV when squeezed and by −20 meV when stretched. Those make no single slope. The squeezed side alone gives a dE/d ln V of −1.69 eV and the stretched side −0.99, and neither counts as a result. The least direct gap changes by +46 meV when squeezed and by −28 meV when stretched. Those make no single slope. The squeezed side alone gives a dE/d ln V of −2.29 eV and the stretched side −1.38, and neither counts as a result."]}, "run_times": {"this_property": ["r²SCAN+rVV10 relaxation in a fixed cell, 11 runs (50 atoms, 84 k-points): from 31 s (1 step) to 2.9 min (10 steps) on 16 vCPUs (Intel Xeon), summing to 21 min.", "r²SCAN+rVV10 single point with band energies, 3 runs (50 atoms, 20 k-points): from 17 s (bands at 38 k-points) to 35 s (bands at 50 k-points) on 16 vCPUs (Intel Xeon), summing to 70 s.", "Together these used 5.8 vCPU-hours."]}}